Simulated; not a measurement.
{"formula": "Li4PbPdO6", "space_group": "C2", "property": "refractive index and optical absorption", "method": {"name": "r²SCAN by independent particles, moved to HSE06's gap, without excitons, local fields, phonons or spin–orbit coupling", "program": "dft", "known_error": "In our tests on 54 crystals with direct gaps over 1.2 eV, it missed the refractive index measured below the gap by 3% on average, while Abbe numbers were about a quarter too high, and absorption near the edge was often only half the measured."}, "notes": ["If p, d or f levels of Pb form a band edge, spin–orbit coupling mixes them, which can brighten a weak or forbidden transition, though not one that parity forbids.", "If this gap lies between the filled and the empty d levels of Pd, excitations within that shell can absorb light far below it.", "The onsets share the error of HSE06's gap. We have no test on such crystals, and in our tests on nine compounds of Pd, Pt or Ir without moments, none an oxide, fluoride or chloride, HSE06 missed the measured gap by 0.3 eV on average, either way.", "Coordinates of k are in the reciprocal axes of the conventional cell.", "The remaining notes are on the crystal's structure and ground state.", "In our tests on compounds of Rh, Ir, Pd, Pt or Au with oxygen or a halogen, the gap in r²SCAN was typically 30 to 50% narrower than HSE06's, which may itself be too wide."], "structure": {"cell": {"a": 5.284, "b": 9.326, "c": 5.15, "beta": 108.33}, "sites": [["Li", "2a", 0, 0, 0], ["Li", "2a", 0, 0.2895, 0], ["Li", "2a", 0, 0.6174, 0], ["Li", "2b", 0, 0.4701, 0.5], ["Pb", "2b", 0, 0.805, 0.5], ["Pd", "2b", 0, 0.1357, 0.5], ["O", "4c", 0.227, 0.2878, 0.7376], ["O", "4c", 0.2384, 0.1373, 0.2637], ["O", "4c", 0.2274, 0.9818, 0.7403]], "relaxed_in": "r²SCAN", "starting_structure": "a calculated one from the Open Quantum Materials Database"}, "values": {"refractive_index_at_long_wavelengths": 2.22, "electronic_permittivity": 4.91, "refractive_index_at_589_nm": 2.32, "refractive_index_at_589_nm_by_polarisation": {"nearly perpendicular to the ab plane": 2.24, "at 3° from a": 2.34, "along b": 2.37}, "birefringence_at_long_wavelengths": 0.113, "birefringence_at_589_nm": 0.131, "abbe_number": 16, "onset_of_direct_absorption_at_1_per_μm_eV": 3.95, "onset_above_band_gap_eV": 0.42, "onset_of_direct_absorption_at_10_per_μm_eV": 4.13, "direct_absorption_at_589_nm_per_μm": 0, "efficiency_of_an_ideal_solar_cell_0.5_μm_thick_by_direct_absorption_percent": 0.1}, "ground_state": {"method": "r²SCAN", "program": "dft", "energy_above_hull_meV_per_atom": 0, "magnetic_order": "none"}, "notes_on_the_results": {"notes": ["Every transition is moved up by 1.37 eV, which makes the least direct gap 3.71 eV, as in HSE06. The band gap in HSE06 is 3.54 eV, and without phonons nothing is absorbed between the two.", "The transition across r²SCAN's least direct gap, at the zone-boundary point k = (0, 1, 0.5), is forbidden or nearly so: its Kane energy 2|p|²/m is under 0.01 eV. The first transition at that point whose mean Kane energy is 1 eV or more lies 1.48 eV higher.", "The polarisations' onsets lie close together: their spread, from where one reaches 1 per μm to where all do, is 0.02 eV.", "Up to 11 eV, the mean ε₂, smoothed by 0.1 eV, has a peak of 10 at 5.1 eV."]}, "run_times": {"this_property": ["HSE06 single point with band energies (12 atoms, 80 k-points, bands at 5 k-points): 42 s on 16 vCPUs (Intel Xeon).", "r²SCAN single point with independent-particle optics (12 atoms, 135 k-points, 75 bands, k·p interpolation between the k-points): 69 s on 4 vCPUs (Intel Xeon).", "r²SCAN single point with independent-particle optics (12 atoms, 135 k-points, 1 k-point for the optics, 22 empty bands): 32 s on 4 vCPUs (Intel Xeon).", "Together these used 18 vCPU-minutes."]}}